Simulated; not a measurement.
{"formula": "Ca4SiN4", "space_group": "P2_1/c", "property": "Seebeck coefficient against doping and temperature", "of": {"carriers": "electrons"}, "method": {"name": "Boltzmann equation at a constant relaxation time, on HSE06's bands with spin–orbit coupling, as our own script fitted them to its levels and r²SCAN's", "program": "The DFT code and BoltzTraP2 26.3.1", "known_error": "In our only tests with gaps over 1 eV in r²SCAN, on three oxides and TiCoSb, whose gaps reach 2.2 eV, it fell short of all 14 measured coefficients, typically by a third. Our checks add no k-points between the lines that a note describes, so a value can occasionally be off by several times what they show, above all where many bands cross near an edge, as in a supercell."}, "notes": ["Each mass is that of one parabolic band with as many electrons and the same conductivity or Seebeck coefficient.", "The values without an axis are for grains of all orientations side by side. In so low a symmetry the axes are the conductivity's principal ones, which are found anew at each doping and temperature.", "While one sign of carrier conducts, the coefficient depends on how the relaxation time changes with energy, and not on its length. The second set of values has scattering in proportion to the density of states, which in doped crystals missed measurements by more, nearly always falling short, and sometimes had the wrong sign.", "The highest power factor is sought among the dopings of 10¹⁷ to 10²¹ per cm³ that give the coefficient the carriers' own sign, and leave the Fermi level within 0.5 eV of the gap.", "Doping only moves the Fermi level in the static crystal's bands, which is crude at 10²¹ per cm³. Phonon drag and polarons are left out, and whether the crystal can be so doped or so heated isn't calculated.", "The remaining notes are on the crystal's structure and ground state.", "The gap in r²SCAN is typically 20 to 30% too narrow, by our tests."], "caution": "The crystal's structure or ground state is in some doubt; see the notes after the results.", "structure": {"cell": {"a": 9.138, "b": 5.958, "c": 10.952, "beta": 116.29}, "sites": [["Ca", "4e", 0.0459, 0.0805, 0.3787], ["Ca", "4e", 0.149, 0.0776, 0.154], ["Ca", "4e", 0.3548, 0.6514, 0.2317], ["Ca", "4e", 0.4194, 0.244, 0.4563], ["Si", "4e", 0.233, 0.6464, 0.4516], ["N", "4e", 0.0941, 0.7458, 0.5114], ["N", "4e", 0.1626, 0.0684, 0.8256], ["N", "4e", 0.3001, 0.621, 0.8885], ["N", "4e", 0.3984, 0.5306, 0.6047]], "relaxed_in": "r²SCAN", "starting_structure": "a measured one from the Crystallography Open Database"}, "values": {"net_doping_per_cm3": [1e+18, 1e+19, 1e+20, 1e+21], "seebeck_coefficient_microvolt_per_K": {"300 K": [-406, -216, -72, -18], "600 K": [-500, -305, -132, -30], "900 K": [-558, -361, -177, -45]}, "seebeck_coefficient_with_scattering_by_density_of_states_microvolt_per_K": {"300 K": [-356, -168, -37, -6], "600 K": [-442, -247, -76, 5], "900 K": [-492, -296, -111, 8]}, "seebeck_coefficient_by_axis_microvolt_per_K": {"best conducting": {"300 K": [-407, -217, -74, -23], "600 K": [-504, -309, -137, null], "900 K": [-564, -368, -185, null]}, "second": {"300 K": [-407, -217, -74, -24], "600 K": [-504, -309, -138, -43], "900 K": [-566, -370, -187, -57]}, "third": {"300 K": [-402, -212, -65, 42], "600 K": [-488, -292, -113, 53], "900 K": [-532, -335, -144, 42]}}, "conductivity_over_relaxation_time_1e18_per_ohm_m_s": {"300 K": [0.053, 0.52, 4.6, 23], "600 K": [0.048, 0.47, 4.2, 22], "900 K": [0.041, 0.41, 3.7, 20]}, "conductivity_over_relaxation_time_by_axis_1e18_per_ohm_m_s": {"best conducting": {"300 K": [0.067, 0.66, 5.9, 36], "600 K": [0.061, 0.6, 5.5, 33], "900 K": [0.054, 0.54, 5.0, 30]}, "second": {"300 K": [0.05, 0.5, 4.5, 28], "600 K": [0.046, 0.46, 4.2, 27], "900 K": [0.041, 0.41, 3.8, 25]}, "third": {"300 K": [0.042, 0.41, 3.4, 5.1], "600 K": [0.036, 0.35, 3.0, 5.2], "900 K": [0.029, 0.28, 2.4, 5.2]}}, "fermi_level_above_the_conduction_band_bottom_eV": {"300 K": [-0.06, 0.01, 0.14, 0.46], "600 K": [-0.17, -0.05, 0.12, 0.45], "900 K": [-0.31, -0.13, 0.08, 0.43]}, "conductivity_mass_in_electron_masses": {"300 K": [0.53, 0.54, 0.61, 1.2], "600 K": [0.59, 0.6, 0.67, 1.3], "900 K": [0.68, 0.69, 0.76, 1.4]}, "seebeck_mass_in_electron_masses": {"300 K": [0.51, 0.51, 0.53, 0.61], "600 K": [0.53, 0.53, 0.55, 0.51], "900 K": [0.55, 0.55, 0.56, 0.5]}, "highest_power_factor_over_relaxation_time_1e10_W_per_m_K2_s": {"300 K": 2.8, "600 K": 7.3, "900 K": 12}, "doping_at_that_power_factor_per_cm3": {"300 K": 3e+19, "600 K": 8e+19, "900 K": 1e+20}, "seebeck_coefficient_at_that_power_factor_microvolt_per_K": {"300 K": -134, "600 K": -144, "900 K": -156}, "gap_of_these_bands_eV": 2.46}, "ground_state": {"method": "r²SCAN", "program": "dft", "energy_above_hull_meV_per_atom": 0, "magnetic_order": "none"}, "notes_on_the_results": {"notes": ["The bands are r²SCAN's, corrected by a fit to HSE06's own levels at 34 k-points. Near the edges the fit misses a point that is left out of it by about 4 meV, on average.", "The bands have a gap of 2.46 eV, against a gap of 1.85 eV in r²SCAN with spin–orbit coupling.", "Within 0.3 eV of their bottom, the conduction bands have minima at Γ (one valley).", "The sums count the calculated bands' states within 1.2 eV of the band edges, with BoltzTraP2's limit on the Fermi function's argument (fd._FD_XMAX) set to 60. For the second set, our script finds the mean squared velocity at each energy in bins of 0.005 meV, on up to eight randomly shifted k-meshes.", "BoltzTraP2 interpolated the bands from 602 k-points that symmetry leaves distinct, and misses further points near the edges by about 1 meV. The crystal's lattice planes lie up to 9.8 Å apart, so each k-point near a band edge was put on a line of 16 across the zone, at right angles to those planes. As a check, the sums were repeated with lines of half as many, and with a Fourier series that is smoother from one line to the next, each time with other random shifts. That changes the given tables of Seebeck coefficients and conductivities by 3% or less, with a coefficient's size taken as at least 86 μV/K and at most 500. Any that it changes by over 5%, or doesn't give, is null, as is an axis's coefficient wherever its conductivity is. So is any mass or power factor that rests on one, or itself changes by over 10%, or whose best doping isn't settled.", "The remaining notes are on the crystal's structure and ground state.", "Learned potentials relaxed some other structures of this formula and put them higher, and DFT didn't calculate them, so one may still be lower."]}, "run_times": {"this_property": ["r²SCAN+SOC single point with band energies, 5 runs (36 atoms, 24 k-points): from 28 s (bands at 5 k-points) to 1.7 min (bands at 59 k-points) on 16 vCPUs (AMD EPYC), summing to 5.0 min.", "Gaussian-process model of a hybrid's correction to the bands, 3 runs: 2 s each on 4 vCPUs (AMD EPYC), summing to 6 s.", "HSE06+SOC single point with band energies, 5 runs (36 atoms, 9 k-points, bands at 6 k-points, light settings): 94 s to 1.9 min each on 32 vCPUs (AMD EPYC), summing to 8.7 min.", "r²SCAN+SOC single point with band energies, 9 runs (36 atoms, 24 k-points): from 1.9 min to 15 min (both of those: bands at 56 k-points) on 16 vCPUs (Intel Xeon), summing to 43 min.", "BoltzTraP2, band interpolation and Boltzmann transport, 3 runs (36 atoms, 25 bands): from 20 s (304 irreducible k-points) to 24 s (602 irreducible k-points) on 4 vCPUs (AMD EPYC), summing to 67 s.", "BoltzTraP2, band interpolation and search for valleys (36 atoms, 25 bands, 103 irreducible k-points): 3 s on 4 vCPUs (AMD EPYC).", "Together these used 17 vCPU-hours."]}}